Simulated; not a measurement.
{"formula": "Zr3SnO8", "space_group": "I-42m", "property": "surface energy and band edges", "of": {"face": "(1 0 1)", "terminations": ["O, with Zr at 0.29 Å beneath it as cut", "O, with Zr at 0.38 Å beneath it as cut"]}, "method": {"name": "r²SCAN on a slab", "program": "dft"}, "notes": ["The slab's two sides differ, so its energy and stress are their means, and any pair of numbers is in the order of the terminations.", "The slab is bare and stoichiometric. A learned potential (PET-OMat) chose its cut and starting positions, from which r²SCAN relaxed it, with its middle held.", "The values leave out spin–orbit coupling.", "The remaining notes are on the crystal's structure and ground state.", "The gap in r²SCAN is typically 20 to 30% too narrow, by our tests."], "caution": "Some of these results are doubtful; see the notes after them.", "structure": {"cell": {"a": 5.094, "c": 10.541}, "sites": [["Zr", "2a", 0, 0, 0], ["Zr", "4d", 0, 0.5, 0.25], ["Sn", "2b", 0, 0, 0.5], ["O", "8i", 0.2197, 0.2197, 0.1557], ["O", "8i", 0.2358, 0.2358, 0.4041]], "relaxed_in": "r²SCAN", "starting_structure": "a calculated one from the Alexandria database", "slab": {"atoms": 60, "thickness_A": 22.9, "surface_cell": {"a": 5.09, "b": 6.38, "gamma": 113.5}}}, "values": {"mean_surface_energy_J_per_m2": null, "ionisation_energy_eV": null, "electron_affinity_eV": null}, "ground_state": {"method": "r²SCAN", "program": "dft", "energy_above_hull_meV_per_atom": 54, "magnetic_order": "none"}, "notes_on_the_results": {"notes": ["More than 3.5 Å below the face, neighbouring atoms move 0.6 Å against each other as the slab relaxes, so it may no longer be a piece of this crystal. So its figures are unreliable, and none is given as a value.", "The cut breaks 23.5 Zr–O (2.07 to 2.43 Å) bonds per nm², besides 3.4 Sn–O (2.60 Å) contacts, for the two new faces together."], "on_the_method": {"known_error": "None applies, since it gives no value."}}, "run_times": {"this_property": ["The learned potential PET-OMat, first guess at the structure, which DFT may not use (12 atoms): 8 s on 4 vCPUs (Intel Xeon).", "The learned potential PET-OMat, screening and relaxations of candidate slabs, 3 runs (at most 128 atoms): from 2.4 min (1 face) to 11 min (12 faces) on 16 vCPUs (AMD EPYC), summing to 16 min.", "r²SCAN single point, 8 runs: from 8 s (12 atoms, 80 k-points) to 32 s (48 atoms, 4 k-points, cell with vacuum) on 4 vCPUs (AMD EPYC), summing to 2.4 min.", "r²SCAN single point, 6 runs (cell with vacuum): from 17 s (48 atoms, 12 k-points) to 33 s (60 atoms, 16 k-points) on 16 vCPUs (AMD EPYC), summing to 2.6 min.", "r²SCAN relaxation in a fixed cell, 6 runs (cell with vacuum): from 10 s (24 atoms, 16 k-points, 5 steps) to 48 s (72 atoms, 9 k-points, 9 steps) on 16 vCPUs (AMD EPYC), summing to 3.0 min.", "r²SCAN single point with band energies, 3 runs (cell with vacuum): from 20 s (36 atoms, 16 k-points, bands at 24 k-points) to 75 s (60 atoms, 16 k-points, bands at 29 k-points) on 16 vCPUs (AMD EPYC), summing to 2.5 min.", "r²SCAN single point with band energies (12 atoms, 75 k-points, bands at 1 k-point): 7 s on 4 vCPUs (AMD EPYC).", "HSE06 single point with band energies (12 atoms, 75 k-points, bands at 5 k-points): 21 s on 16 vCPUs (AMD EPYC).", "HSE06 single point, 2 runs (cell with vacuum): 18 s (24 atoms, 9 k-points) and 37 s (48 atoms, 4 k-points) on 16 vCPUs (AMD EPYC).", "Together these used 6.9 vCPU-hours.", "These runs were for 3 cuts of its faces together."]}}